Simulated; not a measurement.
{"formula": "YbAuSb", "space_group": "P6_3mc", "property": "Mössbauer parameters", "of": {"nucleus": "197Au"}, "method": {"name": "r²SCAN", "program": "dft", "known_error": "Those of linear gold(I) were 11 to 38% too small, and those of square-planar gold(III) up to 1.9 mm/s off, most of all where the measured one is near zero."}, "notes": ["Spin–orbit coupling is left out, which can move the gradients at and beside Yb, Au and Sb. In our tests it moved some heavy elements' by next to nothing, and Bi's in Bi₂Se₃ by over half.", "The line was fitted to shifts from −1.47 to +2.45 mm/s, so one outside that range may be further off.", "The remaining notes are on the crystal's structure and ground state.", "A real form can lie above another if it is made at high pressure or temperature. DFT can also misrank two forms, as r²SCAN puts rutile above anatase, and hcp Co above bcc.", "r²SCAN binds trivalent Yb too weakly, by about 0.6 eV for each Yb atom beyond its usual error, and divalent YbCl₂ by 0.4, in our tests against measurement."], "caution": "The crystal's structure or ground state is in some doubt; see the notes after the results.", "structure": {"cell": {"a": 4.67, "c": 7.652}, "sites": [["Yb", "2a", 0, 0, 0], ["Au", "2b", "1/3", "2/3", 0.1857], ["Sb", "2b", "1/3", "2/3", 0.7774]], "relaxed_in": "r²SCAN", "starting_structure": "a measured one from the Crystallography Open Database"}, "values": {"sites": {"Au": {"isomer_shift_mm_per_s": null, "quadrupole_splitting_mm_per_s": 1.18, "Vzz_1e21_V_per_m2": 11.1, "asymmetry": 0, "Vzz_axis": "along c"}}}, "ground_state": {"method": "r²SCAN", "program": "dft", "energy_above_hull_meV_per_atom": 21, "magnetic_order": "none"}, "notes_on_the_results": {"notes": ["The parameters are for atoms at rest. Velocities are for the γ ray of 77.3 keV. The splitting has the sign of eQVzz, for the ground level's tabulated quadrupole moment Q of +547 mb (Stone, IAEA, INDC(NDS)-0833, 2021).", "At Au the isomer shift comes out as +2.49 mm/s.", "By Löwdin's projections in the DFT code, Au's d orbitals hold 9.65 electrons, and dxy + dx²−y² − (dxz + dyz)/2 − dz² is −0.06, with z along the axis of Vzz. These counts move charge from anions to cations, so they compare only between sites with like neighbours, and to about 0.03 electron. A positive imbalance makes Vzz more positive, but uneven p orbitals, which aren't counted, often outweigh it.", "The isomer shift is against a source in Pt, from the density at the nucleus by a straight line that is fitted to the measured shifts of 12 sites. It misses those by nearly a fifth of their range, so the shift isn't given as a value.", "The remaining notes are on the crystal's structure and ground state.", "The crystal lies 21 meV per atom above another structure of this formula, one from OQMD in space group F-43m.", "r²SCAN puts ytterbium's filled 4f states too high, which often closes a gap. In that functional the crystal's electrons nearly fill whole bands, so the real one may well be a semiconductor.", "Spin–orbit coupling takes the ground state's density of states at the Fermi level from 0.15 to 0.25 per eV per atom."]}, "run_times": {"this_property": ["r²SCAN single point with electric field gradients (6 atoms, 3,300 k-points): 52 s on 4 vCPUs (Intel Xeon).", "r²SCAN single point with electric field gradients on a coarser k-mesh as a check (6 atoms, 1,764 k-points): 43 s on 4 vCPUs (Intel Xeon).", "r²SCAN single point (6 atoms, 847 k-points): 33 s on 4 vCPUs (AMD EPYC).", "Together these used 8.5 vCPU-minutes."]}}